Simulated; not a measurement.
{"formula": "RbBiSiS4", "space_group": "P2_1/c", "property": "surface energy and band edges", "of": {"face": "(0 1 0)", "termination": "half a plane of S, with half a plane of S at 0.10 Å and S at 1.29 Å beneath it as cut"}, "method": {"name": "r²SCAN+rVV10 on a slab, with HSE06 for the band edges that are marked so", "program": "dft", "known_error": "In our tests on ten faces, ionisation energies were on average 0.4 eV off in HSE06 and 0.8 in r²SCAN, and up to 1.1 and 1.7 too low (MgO), and seven faces' affinities 0.3 and 0.4 eV off on average, and up to 0.9 and 1.2; the surface energy is untested."}, "notes": ["The band edges are the crystal's own, and leave out the face's states in the gap.", "The cut isn't flat, but goes round some atoms.", "The cut breaks 7.3 Rb–S (3.47 to 3.53 Å) and 5.5 Bi–S (2.83 to 3.12 Å) bonds per nm², for the two new faces together.", "The slab is bare and stoichiometric. A learned potential (PET-OMat) chose its cut and starting positions, from which r²SCAN+rVV10 relaxed it, with its middle held. A reconstruction may have been missed.", "The remaining notes are on the crystal's structure and ground state.", "Without spin–orbit coupling, the gap in r²SCAN+rVV10 of a compound of Pb, Bi or Po can be far wider than the real one, as it is in PbTe and Bi₂Te₃.", "With spin–orbit coupling a gap in r²SCAN+rVV10 is usually too narrow, so it needn't be nearer the real one than the gap without."], "structure": {"cell": {"a": 6.47, "b": 6.731, "c": 17.745, "beta": 108.33}, "sites": [["Rb", "4e", 0.219, 0.2534, 0.4655], ["Bi", "4e", 0.2617, 0.2051, 0.2226], ["Si", "4e", 0.2971, 0.7304, 0.8412], ["S", "4e", 0.0944, 0.7555, 0.414], ["S", "4e", 0.0978, 0.685, 0.7205], ["S", "4e", 0.4775, 0.5065, 0.1351], ["S", "4e", 0.4914, 0.509, 0.3557]], "relaxed_in": "r²SCAN+rVV10", "starting_structure": "a measured one from the Crystallography Open Database", "slab": {"atoms": 84, "thickness_A": 20.2, "surface_cell": {"a": 6.47, "b": 16.87, "gamma": 93.0}}}, "values": {"surface_energy_J_per_m2": 0.36, "ionisation_energy_eV": 6.18, "electron_affinity_eV": 3.91, "ionisation_energy_hse06_eV": 6.5, "electron_affinity_hse06_eV": 3.78, "gap_at_face_eV": 1.49, "filled_surface_states_above_valence_top_eV": 0.59, "empty_surface_states_below_conduction_bottom_eV": 0.19, "tensile_surface_stress_averaged_over_directions_N_per_m": 0.1, "outer_atoms_move_out_from_slab_middle_A": {"S": -0.13}}, "ground_state": {"method": "r²SCAN+rVV10", "program": "dft", "energy_above_hull_meV_per_atom": 0, "magnetic_order": "none"}, "notes_on_the_results": {"notes": ["The values leave out spin–orbit coupling, which takes the crystal's gap from 2.27 to 1.83 eV, and can move both band edges."]}, "run_times": {"this_property": ["The learned potential PET-OMat, first guess at the structure, which DFT may not use (28 atoms): 10 s on 4 vCPUs (AMD EPYC).", "The learned potential PET-OMat, screening and relaxations of candidate slabs, 3 runs (at most 128 atoms): from 90 s (1 face) to 8.1 min (13 faces) on 16 vCPUs, summing to 11 min.", "r²SCAN+rVV10 relaxation in a fixed cell, 6 runs (cell with vacuum): from 21 s (28 atoms, 9 k-points, 5 steps) to 66 s (56 atoms, 3 k-points, 7 steps) on 16 vCPUs, summing to 4.9 min.", "r²SCAN+rVV10 single point, 11 runs: from 10 s (28 atoms, 24 k-points) to 72 s (84 atoms, 8 k-points, cell with vacuum) on 16 vCPUs, summing to 5.6 min.", "r²SCAN+rVV10 single point (28 atoms, 4 k-points, cell with vacuum): 33 s on 4 vCPUs (Intel Xeon).", "r²SCAN+rVV10 single point with band energies, 4 runs: from 10 s (28 atoms, 18 k-points, bands at 1 k-point) to 3.2 min (84 atoms, 8 k-points, bands at 17 k-points, cell with vacuum) on 16 vCPUs (Intel Xeon), summing to 6.6 min.", "r²SCAN+rVV10 single point with band energies (28 atoms, 12 k-points, bands at 1 k-point): 27 s on 4 vCPUs (Intel Xeon).", "HSE06 single point with band energies (28 atoms, 18 k-points, bands at 3 k-points): 39 s on 32 vCPUs (Intel Xeon).", "HSE06 single point, 3 runs (cell with vacuum): from 33 s (28 atoms, 4 k-points) to 1.9 min (56 atoms, 2 k-points) on 16 vCPUs (Intel Xeon), summing to 3.7 min.", "Together these used 9.0 vCPU-hours.", "These runs were for 3 cuts of its faces together."]}}